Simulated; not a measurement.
{"fragment": "Ni(iPr-dad)", "formula": "NiC8H16N2", "abbreviations": {"iPr-dad": "1,4-diisopropyl-1,4-diazabutadiene, C8H16N2"}, "face": "NiSi(111)", "about": "Part of a network of reactions for the thermal atomic layer deposition of NiSi on itself. The slab was cut from the crystal at rev-vdW-DF2's lattice (a = 5.156, b = 3.364, c = 5.600 Å), and is 8.2 Å thick, with its lowest 57% of atoms held and Ni and Si outermost. In rev-vdW-DF2 it had the lowest surface energy, by only 1 to 3%, of 39 endings of 9 low-index faces that aren't polar, each in its smallest cell, at chemical potentials midway between those of the film's equilibria with its two neighbouring solids. In rev-vdW-DF2's tests of this slab with Cl, CO and an adatom, a finer k-mesh than the energies' moved an energy of adsorption by up to 0.01 eV (0.8%), a wider cell (where the site was the same) by 0.009 eV (0.7%), and more held layers by 0.03 eV (2.3%), where the percentages are of those energies' mean size.", "method": "Plane-wave PAW DFT. rev-vdW-DF2 made the structures and vibrations, from starts that learned potentials proposed, and r²SCAN+rVV10, optB88-vdW and RPBE are single points on those structures. optB88-vdW is close kin to rev-vdW-DF2, so their agreement shows little, and RPBE has no dispersion, so it binds large fragments too weakly. A star marks what is adsorbed. Each fragment is alone in its cell on a clean face, where a film that grows is crowded and rough. Energies are electronic, with no zero-point energy unless they say so. The slab is Ni56Si64, with its lowest 68 atoms held, in a cell of 1.54 nm² by 27.5 Å, with a dipole correction. Its k-mesh is 2×2 shifted for structures and 3×3 shifted for energies, which are extrapolated from a Gaussian smearing of 0.2 eV. Each energy had a search for lower electronic states. rev-vdW-DF2's also tested for a magnet, and the other methods have spin only where it found one. Free molecules and solids were relaxed in rev-vdW-DF2 too, in cells and meshes of their own, and each method has one cutoff for them and the slab. Atoms count as bonded within 1.22 times the sum of their covalent radii plus 0.1 Å, and hollows of different stacking aren't told apart. Wavenumbers are with the slab held still, so by the reduced mass the stretch of a bond to one of its atoms is too low, by up to about half where that atom is much the lighter.", "search": "The learned potential PET-MAD relaxed 112 starts, which were made by docking it at random sites. It then tried 96 changes to the lowest. Another learned potential relaxed 144 more starts. DFT relaxed 5 of the proposed structures. Its state came from none of those searches' starts, but from a second search or a saddle's descent.", "known_errors": ["Against 9 binding energies of H, O and small molecules on Ru, Rh and Ir, derived from measurements, the mean absolute error was 0.33 eV (29% of the mean size) in rev-vdW-DF2, 0.49 (43%) in r²SCAN+rVV10, 0.33 (29%) in optB88-vdW and 0.29 (25%) in RPBE. In rev-vdW-DF2, all of them were too strong. RPBE's error is mostly that of NH₃ and two alkanes, which it binds too weakly or not at all. In rev-vdW-DF2, 7 differences between them of over 0.2 eV (0.61 on average) were 25% off, and 100% had the right sign. So rev-vdW-DF2 missed our pass mark (0.2 eV and 25%, with differences under 50% off and 85% right in sign). Trends between faces are barely tested. No measured case had a halogen, a precursor or a large ligand, or was on Mo or a compound.", "In all 26 whole reactions that were checked against tabulated enthalpies (of metal halides, carbonyls and RuO₄), all four methods put the way from the gaseous precursor to the film too far uphill, by a mean 1.6 to 1.9 eV a molecule (47% to 57% of the mean size). Their spread doesn't show this error, and how it's shared among the steps is unknown.", "A random 75 early fragments were searched again, about three times as hard and from another seed. In rev-vdW-DF2 that found a state over 0.1 eV lower (3% of a mean formation energy) in 6 of them, by at most 0.8 eV. The larger ones among them had had about 50 to 65 starts on PET-MAD, where later ones have 112."], "first_starts_that_became_something_else_on_PET-MAD": {"Ni(CH3CH(CH3)NCHCHNC(CH3)CH3)* + H*": 2, "Ni(CH3CH(CH3)NCHCNCH(CH3)CH3)* + H*": 1}, "formation_energy_eV": {"reaction": "Ni(solid) + 8 CH4(g) + 2 NH3(g) → Ni(iPr-dad)* + 11 H2(g)", "rev-vdW-DF2": 4.82, "r²SCAN+rVV10": 5.54, "optB88-vdW": 4.68, "RPBE": 8.16, "range": "3.48 eV, 60% of their mean size (0.86 eV without RPBE)", "signs": "agree"}, "in_rev-vdW-DF2": {"bonded": "Ni to 2 Ni and 3 Si; N to 1 Si (×2)", "bonds_to_the_slab_Å": {"Ni1–Si(s)": [2.22, 2.27, 2.47], "Ni1–Ni(s)": [2.55, 2.64], "N12–Si(s)": [1.85], "N17–Si(s)": [1.82]}, "own_bonds_Å": {"C2–C6": 1.53, "C6–C8": 1.53, "C6–N12": 1.5, "N12–C13": 1.34, "Ni1–C15": 2.12, "C13–C15": 1.41, "Ni1–N17": 2.04, "C15–N17": 1.41, "N17–C18": 1.51, "C18–C20": 1.52, "C18–C24": 1.52}, "bader_charge_e": -1.25, "bader_charges_e": {"Ni1": -0.08, "C2": 0.02, "C6": 0.3, "C8": 0.01, "N12": -1.39, "C13": 0.5, "C15": 0.25, "N17": -1.36, "C18": 0.29, "C20": 0.03, "C24": 0.01}, "work_function_eV": {"clean": 4.92, "with_it": 3.9}, "d_band_centre_of_the_bonded_atoms_when_clean_eV": -2.1, "largest_move_of_a_slab_atom_Å": 0.2, "poses_and_their_eV_above_it_on_the_structures_mesh": [["Ni to 2 Ni and 3 Si; N to 1 Si (×2)", 0.0], ["Ni to 2 Ni and 3 Si; N to 1 Si; C to 1 Ni", 0.27], ["Ni to 1 Ni and 3 Si; C to 1 Si; N to 1 Si", 0.36]], "structure_Å": "Ni1 0.00 0.00 0.58; C2 -3.37 -4.14 3.31; H3 -2.82 -4.93 2.78; H4 -4.28 -4.58 3.74; H5 -2.74 -3.77 4.14; C6 -3.73 -2.99 2.37; H7 -4.36 -3.40 1.56; C8 -4.56 -1.90 3.05; H9 -5.56 -2.29 3.24; H10 -4.14 -1.59 4.02; H11 -4.66 -1.01 2.41; N12 -2.49 -2.49 1.69; C13 -1.75 -1.65 2.43; H14 -2.29 -1.22 3.29; C15 -0.46 -1.12 2.33; H16 -0.24 -0.47 3.18; N17 0.72 -1.56 1.68; C18 1.95 -1.54 2.54; H19 2.78 -1.74 1.83; C20 1.89 -2.69 3.54; H21 1.05 -2.55 4.24; H22 1.75 -3.65 3.02; H23 2.82 -2.74 4.11; C24 2.23 -0.18 3.19; H25 3.26 -0.18 3.57; H26 2.14 0.63 2.45; H27 1.56 0.03 4.04; Ni(s) 1.57 -0.38 -1.39; Si(s) 0.87 1.74 -0.58; Si(s) -1.99 -0.23 -0.39; Ni(s) -1.51 2.01 -0.21; Si(s) 0.91 -2.23 0.00; Si(s) -2.28 -3.00 -0.07"}, "run_times": ["a search for a fragment's poses with the learned potential PET-MAD (147 atoms): 1,850 s on 16 vCPUs (Intel Xeon).", "relaxations with a learned potential, and not DFT (147 atoms): 41 s on one shared H100.", "rev-vdW-DF2 relaxation of a slab, 6 runs (120 to 147 atoms): 55 to 973 s each on 16 vCPUs (AMD EPYC, Intel Xeon).", "rev-vdW-DF2 single point on a slab, with a search for lower electronic states, 3 runs (120 to 147 atoms): 36 to 754 s each on 16 vCPUs (AMD EPYC).", "r²SCAN+rVV10 single point on a slab, with a search for lower electronic states, 2 runs (120 to 147 atoms): 214 to 319 s each on 16 vCPUs (AMD EPYC).", "optB88-vdW single point on a slab, with a search for lower electronic states, 2 runs (120 to 147 atoms): 69 to 104 s each on 16 vCPUs (AMD EPYC).", "RPBE single point on a slab, with a search for lower electronic states, 2 runs (120 to 147 atoms): 54 to 120 s each on 16 vCPUs (AMD EPYC, Intel Xeon).", "rev-vdW-DF2 force constants of an adsorbate by finite differences in the DFT code, 5 runs (147 atoms): 1,049 to 3,749 s each on 16 vCPUs (AMD EPYC, Intel Xeon)."]}